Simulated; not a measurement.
{"material": "amorphous Hf₀.₇Ga₀.₃O₁.₈₅ on 4H-SiC", "family": "amorphous insulators on GaN and silicon carbide", "design": {"channel": "4H-SiC", "host": "Hf", "guest": "Ga", "share": 0.3, "nitrogen": 0}, "what": "one cell of amorphous Hf₀.₇Ga₀.₃O₁.₈₅", "formula": "Ga12Hf28O74", "method": "Quenched from the melt with the learned potential PET-MAD, which also gave the vibrations, and relaxed with its cell in r²SCAN (our DFT code). The gap with vibrations is from one snapshot, so its difference from the gap at rest is noisy. A gap is at Γ. It passes over one filled level for every 20 anions, and up to as many empty ones that are spread over fewer than ten atoms. The optical permittivity is from r²SCAN in VASP.", "check_against_measurements": {"summary": "Barriers for holes were compared with 18 photoemission values from three groups, mostly of simple oxides on GaN. A change of insulator within one group's values was 0.63 eV off, against 1.03 eV for predicting no change, but among the metal oxides alone it was hardly better than predicting no change. Barriers for electrons failed the same check (1.6 eV off, no better than no change), and oxynitrides, the interface's own dipole and the other properties are unchecked.", "properties": {"barrier for holes": {"bar": "missed, with an error in a change of 0.63 eV, where 0.5 was allowed and predicting no change gives 1.03", "least_change_taken_as_resolved": "0.65 eV"}}, "failed": {"barrier for electrons": "an error in a change of 1.63 eV, against a bar of 0.50 and 1.60 for predicting no change"}}, "known_limit": "Against 12 measured cases on GaN and SiC, ten of this method's conduction edges were within about 0.8 eV, as often high as low. MgO's was about 3 eV too low, and that of an oxide of Al and Ti 1.5 eV too high. So a change in the barrier for electrons between insulators was no better than predicting none.", "caveats": ["By our own rule, a cell is partly crystallised if its cations' strongest Bragg peak is over half a perfect crystal's. Glassy ones have 0.15 to 0.4 of it, and some lie between.", "The hybrid's gaps of these glasses can miss those of real films by about 2 eV either way. Silica's is 9.9 eV against a measured 8.9 (Afanas'ev and Stesmans, 2000), and MgO's barriers on GaN are 2.3 eV for holes and 0.1 for electrons, against a measured 1.2 and 2.8 (Supardan and colleagues, 2019)."], "quench_ps": 13.8, "partly_crystallised": false, "density_g_cm3": 7.295, "optical_permittivity_zz": 3.562, "gap_ev": {"r2scan": 4.133, "hse06": 5.204, "dielectric_dependent_pbe0": 6.25, "dielectric_dependent_pbe0_with_vibrations": 5.976}, "cations": {"Ga": {"anions_around": 4.25, "median_bond_angstrom": 1.871}, "Hf": {"anions_around": 6.286, "median_bond_angstrom": 2.099}}, "largest_force_left_ev_angstrom": 0.022, "structure_from_learned_potential": {"lattice_angstrom": [[11.724, 0.0, 0.0], [0.0, 11.724, 0.0], [0.0, 0.0, 11.724]], "sites_fractional": [["O", 0.5322, 0.8162, 0.3028], ["Ga", 0.7013, 0.7971, 0.0513], ["O", 0.4064, 0.7161, 0.0128], ["O", 0.206, 0.1232, 0.8418], ["Hf", 0.6875, 0.8322, 0.3622], ["O", 0.6582, 0.6385, 0.0825], ["Hf", 0.6426, 0.99, 0.891], ["O", 0.0385, 0.7001, 0.3282], ["Hf", 0.0217, 0.6373, 0.9985], ["O", 0.1255, 0.1647, 0.5059], ["O", 0.7575, 0.8521, 0.1839], ["Hf", 0.2895, 0.5273, 0.5242], ["O", 0.9958, 0.0558, 0.7379], ["Hf", 0.1869, 0.6251, 0.2621], ["O", 0.5452, 0.2223, 0.3672], ["O", 0.7602, 0.6779, 0.314], ["Hf", 0.8469, 0.4037, 0.5933], ["Hf", 0.7387, 0.1907, 0.7342], ["O", 0.882, 0.4993, 0.2995], ["Hf", 0.8765, 0.3225, 0.3231], ["O", 0.6737, 0.4449, 0.2364], ["O", 0.3174, 0.3805, 0.4133], ["O", 0.6715, 0.7743, 0.5172], ["O", 0.1713, 0.7198, 0.9753], ["O", 0.6853, 0.063, 0.0357], ["Hf", 0.2007, 0.7285, 0.7994], ["O", 0.7153, 0.0099, 0.3872], ["O", 0.0543, 0.3124, 0.2775], ["Hf", 0.5293, 0.2916, 0.9448], ["O", 0.404, 0.1889, 0.9753], ["O", 0.571, 0.8558, 0.9906], ["Hf", 0.8801, 0.0313, 0.3275], ["O", 0.6, 0.8441, 0.7577], ["O", 0.5386, 0.5788, 0.3858], ["O", 0.1412, 0.5109, 0.3964], ["O", 0.8992, 0.0679, 0.1603], ["O", 0.7486, 0.364, 0.4467], ["Ga", 0.7004, 0.7662, 0.6687], ["Hf", 0.7012, 0.5378, 0.3849], ["O", 0.2829, 0.4431, 0.8211], ["O", 0.2948, 0.8671, 0.8701], ["Hf", 0.3218, 0.0457, 0.9289], ["Hf", 0.047, 0.1567, 0.8746], ["O", 0.9765, 0.3844, 0.4706], ["Ga", 0.6057, 0.2988, 0.2293], ["Ga", 0.2767, 0.802, 0.0599], ["Hf", 0.134, 0.4497, 0.739], ["O", 0.849, 0.8187, 0.6884], ["O", 0.7758, 0.3808, 0.7542], ["O", 0.3508, 0.5577, 0.212], ["O", 0.2314, 0.3615, 0.0961], ["Ga", 0.6807, 0.5157, 0.8197], ["O", 0.4302, 0.5044, 0.6098], ["O", 0.5543, 0.4078, 0.8104], ["Hf", 0.7925, 0.1788, 0.0772], ["Ga", 0.1813, 0.0533, 0.3936], ["O", 0.761, 0.4701, 0.9506], ["O", 0.8846, 0.6454, 0.1113], ["O", 0.9467, 0.9742, 0.5029], ["Ga", 0.8868, 0.3772, 0.884], ["Ga", 0.3953, 0.2623, 0.3454], ["O", 0.743, 0.2079, 0.2692], ["Hf", 0.9767, 0.5663, 0.4326], ["Hf", 0.1527, 0.3207, 0.4257], ["O", 0.1844, 0.9158, 0.4633], ["O", 0.3702, 0.688, 0.7687], ["O", 0.8188, 0.5587, 0.5138], ["O", 0.2741, 0.765, 0.2135], ["O", 0.9028, 0.1728, 0.4187], ["O", 0.669, 0.1705, 0.5862], ["O", 0.6116, 0.1773, 0.8463], ["O", 0.0013, 0.9992, 0.9486], ["Hf", 0.789, 0.5055, 0.1173], ["Ga", 0.8932, 0.7673, 0.2136], ["O", 0.2037, 0.601, 0.6542], ["O", 0.0658, 0.8109, 0.7413], ["O", 0.556, 0.6212, 0.8606], ["O", 0.4474, 0.317, 0.2069], ["O", 0.9269, 0.7299, 0.8871], ["Hf", 0.9831, 0.1162, 0.5802], ["O", 0.9763, 0.4619, 0.9904], ["Ga", 0.5199, 0.6065, 0.0165], ["Ga", 0.6727, 0.1586, 0.433], ["O", 0.891, 0.8567, 0.3478], ["Hf", 0.0599, 0.9907, 0.1112], ["O", 0.0339, 0.325, 0.8166], ["Hf", 0.0366, 0.837, 0.452], ["O", 0.4678, 0.9893, 0.8586], ["O", 0.8845, 0.2386, 0.6408], ["O", 0.2347, 0.9639, 0.0655], ["O", 0.1028, 0.5503, 0.1404], ["Hf", 0.91, 0.9067, 0.8262], ["O", 0.4665, 0.4569, 0.015], ["O", 0.014, 0.8308, 0.125], ["Hf", 0.9427, 0.6718, 0.7192], ["O", 0.1833, 0.3881, 0.5867], ["O", 0.7586, 0.6216, 0.7302], ["O", 0.7777, 0.8763, 0.9329], ["O", 0.871, 0.3404, 0.1423], ["Hf", 0.4333, 0.682, 0.3084], ["O", 0.7768, 0.0314, 0.7803], ["O", 0.0641, 0.1954, 0.0449], ["Ga", 0.3633, 0.4252, 0.1305], ["O", 0.0012, 0.7006, 0.5465], ["O", 0.0797, 0.594, 0.8301], ["Hf", 0.4646, 0.8062, 0.859], ["O", 0.6437, 0.2829, 0.0726], ["O", 0.2653, 0.1759, 0.3445], ["O", 0.0655, 0.016, 0.2903], ["Hf", 0.0701, 0.3565, 0.1093], ["O", 0.3057, 0.6628, 0.4167], ["O", 0.8547, 0.2228, 0.9165], ["Hf", 0.4227, 0.5202, 0.7732], ["O", 0.9701, 0.5017, 0.6668]]}, "structure_after_r2scan": {"lattice_angstrom": [[11.805, 0.102, -0.016], [0.102, 11.405, -0.0], [-0.016, -0.0, 11.868]], "sites_fractional": [["O", 0.526, 0.8233, 0.3113], ["Ga", 0.6969, 0.7999, 0.0537], ["O", 0.4008, 0.7202, 0.0087], ["O", 0.2077, 0.1288, 0.8397], ["Hf", 0.6824, 0.8365, 0.3647], ["O", 0.651, 0.6387, 0.0863], ["Hf", 0.641, 0.9912, 0.891], ["O", 0.0383, 0.6996, 0.3248], ["Hf", 0.024, 0.6388, 0.9968], ["O", 0.1267, 0.1602, 0.5047], ["O", 0.7527, 0.8575, 0.1841], ["Hf", 0.2908, 0.5253, 0.525], ["O", 0.9966, 0.0557, 0.7379], ["Hf", 0.1866, 0.6234, 0.2637], ["O", 0.5508, 0.2219, 0.368], ["O", 0.7378, 0.6744, 0.3119], ["Hf", 0.8503, 0.4028, 0.595], ["Hf", 0.7388, 0.1948, 0.7405], ["O", 0.8771, 0.5016, 0.3011], ["Hf", 0.8798, 0.3214, 0.319], ["O", 0.6725, 0.4405, 0.2434], ["O", 0.3188, 0.3787, 0.4111], ["O", 0.6707, 0.777, 0.5178], ["O", 0.1722, 0.7227, 0.9717], ["O", 0.6872, 0.0641, 0.0354], ["Hf", 0.2017, 0.7318, 0.7972], ["O", 0.7145, 0.0212, 0.3973], ["O", 0.055, 0.3122, 0.2768], ["Hf", 0.5308, 0.2926, 0.9495], ["O", 0.4051, 0.1921, 0.9783], ["O", 0.5676, 0.8555, 0.9881], ["Hf", 0.8708, 0.0361, 0.3247], ["O", 0.5996, 0.8462, 0.757], ["O", 0.5285, 0.5755, 0.3945], ["O", 0.1401, 0.5092, 0.3962], ["O", 0.9034, 0.066, 0.1586], ["O", 0.7479, 0.344, 0.449], ["Ga", 0.7015, 0.7685, 0.6677], ["Hf", 0.6908, 0.5354, 0.3892], ["O", 0.2878, 0.4371, 0.816], ["O", 0.2933, 0.8737, 0.8593], ["Hf", 0.3214, 0.0491, 0.9285], ["Hf", 0.0484, 0.154, 0.8728], ["O", 0.9762, 0.3833, 0.47], ["Ga", 0.6094, 0.2906, 0.2297], ["Ga", 0.2734, 0.8012, 0.0634], ["Hf", 0.1384, 0.4469, 0.7366], ["O", 0.848, 0.8211, 0.6894], ["O", 0.7828, 0.3816, 0.7571], ["O", 0.354, 0.5577, 0.214], ["O", 0.2339, 0.3561, 0.1054], ["Ga", 0.6846, 0.5196, 0.8248], ["O", 0.43, 0.4991, 0.6112], ["O", 0.5608, 0.4075, 0.8147], ["Hf", 0.7953, 0.179, 0.0754], ["Ga", 0.1828, 0.0481, 0.3922], ["O", 0.7698, 0.4768, 0.9536], ["O", 0.8832, 0.6469, 0.1106], ["O", 0.9397, 0.9703, 0.5022], ["Ga", 0.8921, 0.3803, 0.886], ["Ga", 0.3989, 0.2576, 0.344], ["O", 0.7546, 0.2025, 0.2566], ["Hf", 0.974, 0.5651, 0.4306], ["Hf", 0.1549, 0.3181, 0.4239], ["O", 0.1828, 0.9108, 0.4675], ["O", 0.3709, 0.6866, 0.767], ["O", 0.8135, 0.5534, 0.5102], ["O", 0.2709, 0.7677, 0.2154], ["O", 0.9143, 0.1726, 0.4138], ["O", 0.6532, 0.1763, 0.6037], ["O", 0.6139, 0.1771, 0.8514], ["O", 0.0024, 0.9957, 0.9485], ["Hf", 0.7819, 0.5101, 0.1242], ["Ga", 0.8945, 0.7785, 0.2033], ["O", 0.203, 0.6023, 0.652], ["O", 0.064, 0.8121, 0.7394], ["O", 0.5557, 0.6238, 0.8638], ["O", 0.4514, 0.3094, 0.2061], ["O", 0.9275, 0.7275, 0.8842], ["Hf", 0.9855, 0.1105, 0.5786], ["O", 0.9913, 0.459, 0.9837], ["Ga", 0.5155, 0.61, 0.0168], ["Ga", 0.6735, 0.1765, 0.4542], ["O", 0.885, 0.8553, 0.3427], ["Hf", 0.0623, 0.9968, 0.1109], ["O", 0.0334, 0.3225, 0.8079], ["Hf", 0.0353, 0.8382, 0.4434], ["O", 0.467, 0.9945, 0.8579], ["O", 0.8755, 0.2295, 0.6314], ["O", 0.2357, 0.9661, 0.0631], ["O", 0.1043, 0.551, 0.1405], ["Hf", 0.9069, 0.9064, 0.8298], ["O", 0.4628, 0.4577, 0.0157], ["O", 0.0172, 0.8292, 0.1177], ["Hf", 0.9478, 0.6739, 0.7147], ["O", 0.1856, 0.3852, 0.5839], ["O", 0.7587, 0.6199, 0.7274], ["O", 0.7757, 0.8726, 0.9358], ["O", 0.8755, 0.3468, 0.139], ["Hf", 0.4292, 0.6853, 0.314], ["O", 0.7769, 0.0309, 0.7846], ["O", 0.0696, 0.1898, 0.045], ["Ga", 0.3654, 0.4216, 0.1326], ["O", 0.9951, 0.703, 0.541], ["O", 0.0844, 0.5934, 0.8279], ["Hf", 0.4632, 0.8088, 0.855], ["O", 0.6476, 0.2903, 0.0732], ["O", 0.2681, 0.1712, 0.3448], ["O", 0.0662, 0.0041, 0.2919], ["Hf", 0.0733, 0.3569, 0.1106], ["O", 0.3009, 0.6639, 0.4171], ["O", 0.8607, 0.2224, 0.9176], ["Hf", 0.4254, 0.5166, 0.7723], ["O", 0.9741, 0.5012, 0.6615]]}, "run_times": ["r²SCAN and HSE06 on the channel's crystal in our DFT code (8 atoms): 8 s on 16 vCPUs (Intel Xeon).", "melt, quench and vibrations of the glass with PET-MAD, 6 runs (114 atoms): 1,248 to 3,515 s each on 4 vCPUs (AMD EPYC, Intel Xeon).", "r²SCAN relaxation of the glass in our DFT code, 6 runs (114 atoms): 141 to 385 s each on 16 vCPUs (AMD EPYC).", "levels of the glass in our DFT code, once with HSE06 and twice with dielectric-dependent PBE0, 6 runs (114 atoms): 635 to 1,113 s each on 16 vCPUs (AMD EPYC, Intel Xeon).", "melt and quench of the insulator on the channel with PET-MAD, 10 runs (277 atoms): 1,128 to 1,745 s each on 16 vCPUs (AMD EPYC).", "r²SCAN relaxation of the stack in our DFT code, 10 runs (373 atoms): 254 to 435 s each on 16 vCPUs (Intel Xeon)."]}